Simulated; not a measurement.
{"formula": "GaSe2", "space_group": "P-1", "property": "effective masses", "method": {"name": "r²SCAN+rVV10 without spin–orbit coupling or phonons, as the bare bands' conductivity masses, averaged over each edge's carriers at 300 K", "program": "The DFT code and BoltzTraP2 26.3.1"}, "notes": ["A carrier's mass is the harmonic mean over directions.", "The distance to the next band is the least at one k-point, among the states within 0.1 eV of the edge.", "Coordinates of k are in the reciprocal axes of the conventional cell."], "caution": "Some of these results are doubtful; see the notes after them.", "values": {"electron_mass_mₑ": 0.53, "electron_masses_by_direction_mₑ": {"at 7° from b": 0.24, "at 11° from [10−1]": 1.2, "at 26° from the normal to the bc plane": 1.4}, "electron_mass_within_layers_mₑ": 1.1, "electron_density_of_states_mass_mₑ": 1.5, "effective_density_of_conduction_states_at_300_K_per_cm3": 4.8e+19, "conduction_bottom_at": "near k = (0.07, −0.5, 0.11)", "distance_to_the_next_conduction_band_eV": 0.26, "hole_mass_mₑ": 1.6, "hole_masses_by_direction_mₑ": {"at 10° from b": 0.89, "at 11° from a": 1.5, "at 4° from the normal to the ab plane": 20}, "hole_mass_within_layers_mₑ": 2.1, "hole_density_of_states_mass_mₑ": 3.5, "effective_density_of_valence_states_at_300_K_per_cm3": 1.6e+20, "valence_top_at": "near k = (0.1, −0.47, 0)", "distance_to_the_next_valence_band_eV": 1.14}, "structure": {"cell": {"a": 3.874, "b": 5.963, "c": 7.444, "alpha": 112.6, "beta": 100.64, "gamma": 91.3}, "sites": [["Ga", "2i", 0.1842, 0.3622, 0.3104], ["Se", "2i", 0.0975, 0.3033, 0.9743], ["Se", "2i", 0.2774, 0.7881, 0.5628]], "relaxed_in": "r²SCAN+rVV10", "starting_structure": "a calculated one from the Alexandria database"}, "ground_state": {"method": "r²SCAN+rVV10", "program": "dft", "energy_above_hull_meV_per_atom": 98, "magnetic_order": "none"}, "notes_on_the_results": {"notes": ["HSE06 puts the conduction bottom near k = (0, −0.15, 0.09), so the electrons' masses may differ from these.", "The gap of these bands, 0.89 eV, is well under HSE06's with spin–orbit coupling, 1.51, so a light band's mass is probably too light.", "The remaining notes are on the crystal's structure and ground state.", "At its size, the gap in r²SCAN+rVV10 is typically 20 to 40% too narrow, by our tests, and can be under half the real one."], "on_the_method": {"known_error": "These bands' gap is far from HSE06's, which our tests don't cover, and a light band's mass can then be off by a factor of two or more."}}, "run_times": {"this_property": ["r²SCAN+rVV10 single point with band energies, 5 runs (6 atoms, 160 k-points): from 8 s (bands at 182 k-points) to 11 s (bands at 320 k-points) on 16 vCPUs (AMD EPYC), summing to 48 s.", "r²SCAN+rVV10 single point with band energies (6 atoms, 160 k-points, bands at 2 k-points): 12 s on 4 vCPUs (AMD EPYC).", "BoltzTraP2, band interpolation and Boltzmann transport (6 atoms, 3 bands, 687 irreducible k-points): 12 s on 4 vCPUs (Intel Xeon).", "Together these used 14 vCPU-minutes."]}}